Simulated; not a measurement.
{"formula": "Hf2CoIrBi2", "space_group": "Pm", "property": "Bader charges", "method": {"name": "r²SCAN, with Bader's analysis of the density", "program": "our DFT code", "known_error": "In our tests on over 100 crystals, our DFT code's and VASP's mean charges of an element differed by 0.01 e in the median, and by about 0.3 e at most, in perchlorates, where our DFT code's match a calculation with all the electrons."}, "notes": ["Sites are numbered by element in the order of the structure's list, and are given only where an element's atoms differ by 0.05 e or more.", "A Bader charge is not an oxidation state: in a salt it's usually smaller, and in an alloy it also counts how the atoms share the space.", "Our own script averages the atoms' charges, and gives any maximum of the density on a bond between two like atoms of a non-metal or metalloid to those atoms.", "The values leave out spin–orbit coupling.", "The remaining notes are on the crystal's structure and ground state.", "r²SCAN puts the magnetic metals Cr, Fe and Co too low in energy beside many of their compounds, so one that has been made can seem unstable, most of all where that element is among its competing phases.", "Without spin–orbit coupling, the gap in r²SCAN of a compound of Pb, Bi or Po can be far wider than the real one, as it is in PbTe and Bi₂Te₃."], "caution": "The crystal's structure or ground state is in some doubt; see the notes after the results.", "values": {"mean_charges_e": {"Hf": 1.62, "Co": -0.97, "Ir": -1.74, "Bi": -0.26}, "charges_of_unlike_sites_e": {"Hf1": 1.62, "Hf2": 1.68, "Hf3": 1.55, "Hf4": 1.62, "Hf5": 1.56, "Hf6": 1.61, "Hf7": 1.74, "Hf8": 1.55, "Bi1": -0.54, "Bi2": -0.26, "Bi3": -0.12, "Bi4": -0.1, "Bi5": -0.27, "Bi6": -0.1, "Bi7": -0.4, "Bi8": -0.26}, "mean_basin_volumes_Å3": {"Hf": 15.3, "Co": 16.9, "Ir": 25.1, "Bi": 26.1}}, "structure": {"cell": {"a": 7.716, "b": 4.445, "c": 14.752, "beta": 99.87}, "sites": [["Hf", "1a", 0, 0, 0], ["Hf", "1a", 0.2455, 0, 0.7489], ["Hf", "1a", 0.4942, 0, 0.4927], ["Hf", "1a", 0.752, 0, 0.2505], ["Hf", "1b", 0.2485, 0.5, 0.2512], ["Hf", "1b", 0.4964, 0.5, 0.0004], ["Hf", "1b", 0.7483, 0.5, 0.7484], ["Hf", "1b", 0.9981, 0.5, 0.4925], ["Co", "1a", 0.0628, 0, 0.1884], ["Co", "1a", 0.3088, 0, 0.9377], ["Co", "1a", 0.8112, 0, 0.4326], ["Co", "1b", 0.3088, 0.5, 0.4322], ["Ir", "1a", 0.5583, 0, 0.6836], ["Ir", "1b", 0.0594, 0.5, 0.684], ["Ir", "1b", 0.5617, 0.5, 0.1876], ["Ir", "1b", 0.8113, 0.5, 0.9377], ["Bi", "1a", 0.1233, 0, 0.372], ["Bi", "1a", 0.3614, 0, 0.1215], ["Bi", "1a", 0.6107, 0, 0.8754], ["Bi", "1a", 0.869, 0, 0.6139], ["Bi", "1b", 0.1344, 0.5, 0.8771], ["Bi", "1b", 0.3693, 0.5, 0.6142], ["Bi", "1b", 0.6257, 0.5, 0.3785], ["Bi", "1b", 0.887, 0.5, 0.1294]], "relaxed_in": "r²SCAN", "starting_structure": "a calculated one from the Open Quantum Materials Database"}, "ground_state": {"method": "r²SCAN", "program": "our DFT code", "energy_above_hull_meV_per_atom": 13, "magnetic_order": "none"}, "notes_on_the_results": {"notes": ["The remaining notes are on the crystal's structure and ground state.", "The ground state's band edges weren't searched for again with spin–orbit coupling, so its gap with that may be too wide."]}, "run_times": {"this_property": ["Our DFT code, r²SCAN single point with Bader charges (24 atoms, 84 k-points): 2.1 min on 16 vCPUs (Intel Xeon)."]}}